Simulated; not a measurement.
{"formula": "Mg3Al", "space_group": "Pm-3m", "property": "Bader charges", "method": {"name": "r²SCAN, with Bader's analysis of the density", "program": "our DFT code", "known_error": "In our tests on over 100 crystals, our DFT code's and VASP's mean charges of an element differed by 0.01 e in the median, and by about 0.3 e at most, in perchlorates, where our DFT code's match a calculation with all the electrons."}, "notes": ["A Bader charge is not an oxidation state: in a salt it's usually smaller, and in an alloy it also counts how the atoms share the space.", "Our own script averages the atoms' charges, and gives any maximum of the density on a bond between two like atoms of a non-metal or metalloid to those atoms.", "Electrons between the atoms, as in an electride, count as an atom's unless the density has a maximum there."], "caution": "The crystal's structure or ground state is in some doubt; see the notes after the results.", "structure": {"cell": {"a": 4.355}, "sites": [["Mg", "3c", 0, 0.5, 0.5], ["Al", "1a", 0, 0, 0]], "relaxed_in": "r²SCAN", "starting_structure": "a calculated one from the Materials Project"}, "values": {"mean_charges_e": {"Mg": 1.23, "Al": -3.68}, "mean_basin_volumes_Å3": {"Mg": 9.5, "Al": 54.1}}, "ground_state": {"method": "r²SCAN", "program": "our DFT code", "energy_above_hull_meV_per_atom": 24, "magnetic_order": "none"}, "notes_on_the_results": {"notes": ["The remaining notes are on the crystal's structure and ground state.", "Another structure of this formula, one from the Materials Project in space group P6_3/mmc, lies 5 meV per atom below the crystal."]}, "run_times": {"this_property": ["Our DFT code, r²SCAN single point with Bader charges (4 atoms, 2,916 k-points): 10 s on 4 vCPUs (AMD EPYC)."]}}